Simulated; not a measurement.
{"formula": "Ca2IrSi", "space_group": "Amm2", "property": "electric field gradients and quadrupole couplings", "method": {"name": "r²SCAN", "program": "dft", "known_error": "These runs use's own PAW data, which differ from the ground state's."}, "notes": ["The gradients are for atoms at rest. Vzz is the tensor's principal value of largest size. A coupling is the size of eQVzz/h, for the isotope's tabulated quadrupole moment Q (Stone, IAEA, INDC(NDS)-0833, 2021). A site's number counts its element's sites in the structure's order.", "Spin–orbit coupling is left out, which can move the gradients at and beside Ir. In our tests it moved some heavy elements' by next to nothing, and Bi's in Bi₂Se₃ by over half."], "caution": "Some of these results are doubtful; see the notes after them.", "structure": {"cell": {"a": 4.137, "b": 4.558, "c": 10.235}, "sites": [["Ca", "2a", 0, 0, 0], ["Ca", "2b", 0.5, 0, 0.29], ["Ir", "2a", 0, 0, 0.6955], ["Si", "2b", 0.5, 0, 0.5972]], "relaxed_in": "r²SCAN", "starting_structure": "a calculated one from the Alexandria database"}, "values": {"sites": {"Ca1": {"Vzz_1e21_V_per_m2": 2.93, "asymmetry": 0.28, "isotope": "43Ca", "quadrupole_coupling_size_MHz": 2.89, "highest_NQR_line_MHz": 0.614}, "Ca2": {"Vzz_1e21_V_per_m2": -2.3, "asymmetry": 0.05, "isotope": "43Ca", "quadrupole_coupling_size_MHz": 2.27, "highest_NQR_line_MHz": 0.486}, "Ir": {"Vzz_1e21_V_per_m2": -18.2, "asymmetry": 0.07, "Vzz_axis": "along a", "isotope": "191Ir", "quadrupole_coupling_size_MHz": 360, "highest_NQR_line_MHz": 180}, "Si": {"Vzz_1e21_V_per_m2": 3.48, "asymmetry": 0.81}}}, "ground_state": {"method": "r²SCAN", "program": "dft", "energy_above_hull_meV_per_atom": 79, "magnetic_order": "none"}, "notes_on_the_results": {"notes": ["By Löwdin's projections in the DFT code, Ir's d orbitals hold 8.29 electrons, and dxy + dx²−y² − (dxz + dyz)/2 − dz² is +0.26, with z along the axis of Vzz. These counts move charge from anions to cations, so they compare only between sites with like neighbours, and to about 0.03 electron. A positive imbalance makes Vzz more positive, but uneven p orbitals, which aren't counted, often outweigh it.", "The gradient at Ir is less sure than the known error says.", "At Ca1, Ca2 and Si, a coarser mesh of k-points may change the gradient by up to a quarter, or by 0.04 × 10²¹ V/m² where it is small.", "Where the asymmetry is near 1, Vzz's sign and axis say little.", "The remaining notes are on the crystal's structure and ground state.", "Another structure of this formula, one from Alexandria in space group R3m, lies 35 meV per atom below the crystal."]}, "run_times": {"this_property": ["r²SCAN single point with electric field gradients (4 atoms, 10,164 k-points): 3.2 min on 4 vCPUs (Intel Xeon).", "r²SCAN single point with electric field gradients on a coarser k-mesh as a check (4 atoms, 4,000 k-points): 67 s on 4 vCPUs (Intel Xeon).", "r²SCAN single point (4 atoms, 2,160 k-points): 60 s on 4 vCPUs (Intel Xeon).", "Together these used 21 vCPU-minutes."]}}